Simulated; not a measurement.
{"formula": "MoO3", "space_group": "Pnma", "property": "the gap, split-off energies, and Rashba and valley splittings of an insulator", "method": {"name": "a study of the band edges with spin–orbit coupling, starting from the crystal as relaxed in r²SCAN+rVV10", "program": "dft", "settings": {"functional": "r2SCAN"}, "run_in": "r²SCAN with spin–orbit coupling", "as_run": ["The DFT code calculated the crystal again in r²SCAN with spin–orbit coupling, self-consistently and with no atom moved."], "in_general": "The DFT code finds the band edges self-consistently with spin–orbit coupling, on the ground state's structure. A Rashba or other linear coefficient is half the slope at which the spins' branches part, from where time reversal joins them. In r²SCAN, split-off energies lie typically 5% under the measurements in Carrier and Wei (arXiv:cond-mat/0403409). One giant Rashba splitting matches Sakano's photoemission (arXiv:1205.3005). The gaps are too narrow. The DFT code gives the levels and spins. Our own scripts take their differences and slopes, and take the crystal field out of a split-off energy by Hopfield's model."}, "notes": ["The DFT code calculated the crystal again in r²SCAN with spin–orbit coupling, self-consistently and with no atom moved.", "The crystal has an inversion, which with time reversal keeps every level twofold, so no band's spins are split."], "values": {"band_gap_with_spin–orbit_coupling_in_r²SCAN_in_eV": 2.32, "split-off_energy_of_the_valence_edge_in_r²SCAN_in_eV": null, "spin_splitting_at_the_valence_edge_in_r²SCAN_in_meV": 0, "linear_coefficient_of_the_valence_edge's_spin_splitting_in_r²SCAN_in_eV_Å": 0, "share_of_Rashba's_pattern_in_the_valence_edge's_spins_in_r²SCAN_in_%": 0, "share_of_the_valence_edge's_spins_on_one_axis_in_r²SCAN_in_%": null, "overall_share_of_the_valence_edge's_spins_on_one_axis_in_r²SCAN_in_%": null, "split-off_energy_of_the_conduction_edge_in_r²SCAN_in_eV": null, "spin_splitting_at_the_conduction_edge_in_r²SCAN_in_meV": 0, "linear_coefficient_of_the_conduction_edge's_spin_splitting_in_r²SCAN_in_eV_Å": 0, "share_of_Rashba's_pattern_in_the_conduction_edge's_spins_in_r²SCAN_in_%": 0, "share_of_the_conduction_edge's_spins_on_one_axis_in_r²SCAN_in_%": null, "overall_share_of_the_conduction_edge's_spins_on_one_axis_in_r²SCAN_in_%": null, "valley_splitting_of_the_valence_edge_in_r²SCAN_in_meV": 0}, "structure": {"cell": {"a": 13.766, "b": 3.677, "c": 3.907}, "sites": [["Mo", "4c", 0.105, 0.25, 0.0779], ["O", "4c", 0.0889, 0.25, 0.5205], ["O", "4c", 0.2256, 0.25, 0.0345], ["O", "4c", 0.4338, 0.25, 0.4999]], "relaxed_in": "r²SCAN+rVV10", "starting_structure": "a measured one from the Crystallography Open Database"}, "notes_on_the_results": {"notes": ["Band gap with the coupling: 2.32 eV, indirect, from the zone-boundary point k = (0, 0.5, 0.5) to Γ, against 2.32 eV without it. Here k is in the reciprocal axes of the conventional cell.", "Without the coupling, neither edge is a threefold level that lies clear of the other bands, so no split-off energy is given."]}, "run_times": {"this_calculation": ["r²SCAN single point, 2 runs (16 atoms): 5 s (50 k-points) and 10 s (196 k-points) on 4 vCPUs (AMD EPYC).", "r²SCAN single point with band energies (16 atoms, 50 k-points, bands at 67 k-points): 10 s on 16 vCPUs (Intel Xeon).", "r²SCAN single point with band energies (16 atoms, 50 k-points, bands at 8 k-points): 6 s on 4 vCPUs (AMD EPYC).", "r²SCAN+SOC single point with band energies (16 atoms, 50 k-points, with a search for the band edges over many further k-points): 1.9 min on 16 vCPUs (AMD EPYC).", "Together these used 35 vCPU-minutes."]}}